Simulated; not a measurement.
{"formula": "TbNbO4", "space_group": "C2/c", "property": "relaxed structure and formation energy", "method": {"name": "r²SCAN", "program": "our DFT code", "known_error": "On compounds of trivalent lanthanides with 4f in the core in our tests, it missed measured volumes by 1.5% and five formation enthalpies by 0.1 eV per atom on average. Its competing phases and elements may have used one too. Put on one zero, their energies agreed within 0.13 meV per atom in nine of ten, but about one magnetic run in fifty ended in another state."}, "notes": ["A learned potential took the relaxation's first steps, and DFT finished it. No distortion of lower symmetry was looked for, except any that an order of spins or orbitals brings, so the crystal may be unstable against one.", "The hull is built from a list of measured and predicted phases of these elements, in the same method. Most of those were relaxed by a learned potential and then loosely by DFT, which in a few left the potential's cell as it was.", "A label such as O1 counts that element's sites, in the structure's order.", "Tb is calculated as trivalent, with its 4f electrons held in the core, so their moment and levels are left out. Its PAW file is pslibrary's, regenerated with an added f projector that was set by agreement with VASP.", "The gap in r²SCAN is usually too narrow, but the 4f levels that are left out, above all Pr's and Tb's, can really lie inside a wide gap, and make the real one narrower still."], "values": {"formation_energy_eV_per_atom": -3.474, "energy_above_hull_meV_per_atom": 0, "band_gap_eV": 4.16, "gap_is_direct": false, "least_direct_gap_eV": 4.31, "density_g_per_cm3": 7.04, "volume_Å3_per_atom": 12.41, "magnetic_order_without_4f_moments": "none", "dimensions_of_bonding": 3, "is_polar": false, "nearest_neighbours_Å": {"Nb–O": 1.85, "Tb–O": 2.33}, "neighbours": {"Tb": "8 O at 2.33 to 2.42 Å", "Nb": "6 O (2 at 1.85, 2 at 1.92 and 2 at 2.48 Å) [2 more O at 3.03 Å]", "O1": "1 Nb at 1.85 Å and 2 Tb at 2.33 and 2.38 Å", "O2": "2 Nb at 1.92 and 2.48 Å and 2 Tb at 2.35 and 2.42 Å"}, "shortest_distances_of_other_pairs_Å": {"Nb–Nb": 3.49, "Tb–Nb": 3.56, "Tb–Tb": 3.77}, "lowest_mixture_of_other_formulas": [{"formula": "Tb3NbO7", "space_group": "C222_1", "share_of_atoms": 0.611, "formation_energy_eV_per_atom": -3.65, "structure_is_from": "the Materials Project"}, {"formula": "Nb2O5", "space_group": "C2/c", "share_of_atoms": 0.389, "formation_energy_eV_per_atom": -2.889, "structure_is_from": "the Materials Project"}], "energy_above_that_mixture_meV_per_atom": -120}, "measured": ["The measured magnetic order is antiferromagnetic, from the magnetic susceptibility, at low temperature (quoted by Kelly et al., arXiv:2203.01658, 2022). The calculation holds the 4f electrons of Tb in the core, and so leaves out their moments.", "The measured Néel temperature is 1.82 K, from the magnetic susceptibility (quoted by Kelly et al., arXiv:2203.01658, 2022). The calculation holds the 4f electrons of Tb in the core, and so leaves out their moments.", "A real order can be non-collinear, or repeat over a longer distance than any of the few arrangements that are calculated.", "Measured: volume 12.99 Å³/atom (296 K, diffraction)."], "structure": {"cell": {"a": 7.106, "b": 11.018, "c": 5.104, "beta": 131.81}, "sites": [["Tb", "4e", 0, 0.1284, 0.25], ["Nb", "4e", 0, 0.6081, 0.25], ["O", "8f", 0.1593, 0.2898, 0.6612], ["O", "8f", 0.2466, 0.4675, 0.1997]], "relaxed_in": "r²SCAN", "before_relaxation": {"source": "a calculated one from the Materials Project", "space_group": "C2/c", "cell": {"a": 7.123, "b": 11.043, "c": 5.123, "beta": 131.77}, "sites": [["Tb", "4e", 0, 0.1286, 0.25], ["Nb", "4e", 0, 0.6077, 0.25], ["O", "8f", 0.1613, 0.2886, 0.662], ["O", "8f", 0.2476, 0.4682, 0.2049]]}}, "notes_on_the_results": {"notes": ["The formation energy is relative to hcp Tb (with weak ferromagnetic 5d moments in r²SCAN; another order or stacking of that metal may lie slightly lower), bcc Nb and O₂ molecules.", "Another structure of this formula, one built by analogy with a form of YNbO₄, in space group I4_1/a, lies 3 meV per atom above the crystal, which counts as a tie, and has nearly the same volume.", "The relaxed crystal is itself among the listed phases, one from the Materials Project, and the Materials Project or the COD lists a sample in its space group.", "Formation energies here have false steps from one lanthanide to the next. In our tests against measurement, and relative to La₂O₃, the sesquioxides in plain r²SCAN are bound too weakly by 0.4 eV for each Pr, 0.25 for Nd and 0.1 for Sm, and too strongly for Tb to Tm. The steps are smaller in alloys. The energy above the hull mostly cancels these steps. These calculations overstate the lanthanides' contraction. In our r²SCAN tests against measured cells, insulators' volumes were typically 2% too large with Pr or Nd and 1 to 2% too small with Dy to Tm, against 0.5% too large with Y, La or Lu.", "No moments survive from a start with parallel spins.", "The band gap is indirect, from Γ to a point near k = (0.11, 0.01, 0.38). The least direct gap lies at the zone-boundary point k = (0, 1, 0). Here k is in the reciprocal axes of the conventional cell."]}, "run_times": {"relaxation_and_ground_state": ["The learned potential PET-OMat, first guess at the structure, which DFT may not use (12 atoms): 6 s on 4 vCPUs (AMD EPYC).", "Our DFT code, r²SCAN single point, 2 runs (12 atoms): 12 s (60 k-points, spin-polarised) and 16 s (288 k-points) on 4 vCPUs (AMD EPYC).", "Our DFT code, r²SCAN relaxation (12 atoms, 60 k-points, 6 steps): 8 s on 4 vCPUs (AMD EPYC).", "Our DFT code, r²SCAN single point with band energies, 3 runs (12 atoms, 60 k-points): from 7 s (bands at 27 k-points) to 9 s (bands at 110 k-points) on 4 vCPUs (AMD EPYC), summing to 24 s.", "Together these used 4.4 vCPU-minutes."]}}